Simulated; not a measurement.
{"molecule": "ScCl3(SMe2)", "what": "The cross section and rate for the ionisation of trichloro(dimethyl sulfide)scandium by electrons, with its polarisability, in the gas", "formula": "C2H6Cl3SSc", "ligands": {"SMe2": "dimethyl sulfide"}, "about": "Each species is calculated as one molecule in vacuum, in its lowest form found. Molecules are chosen to fill series, and some have never been made.", "series": ["The ions of MCl3(SMe2), in the gas", "The ions of ScCl3L (L neutral), in the gas"], "method": {"structure": "The lowest form found of the neutral, a singlet, from starts that the learned potential OrbMol-v2 proposed. It was relaxed in ωB97X-D3(BJ), in PySCF.", "cross_section": "The binary-encounter-Bethe (BEB) model of Kim and Rudd (Phys. Rev. A 50, 3954), a formula with no fitted constant, on the binding and kinetic energies of Hartree–Fock orbitals from PySCF 2.15.1. Those are in def2-TZVP. The level with the largest share (95%) of the orbital that ωB97X-D3(BJ)'s ion lacks is moved to ωB97M-V's vertical ionisation energy, as is any that lies above that, and the others keep Hartree–Fock's energies, which are often too deep. The rates depend strongly on those levels, so they're rougher than the peak. It's the total over all the ions that a collision gives, but leaves out excitation followed by autoionisation. Orbitals of like energies are listed together. Atoms beyond Ne have that basis uncontracted, and SBKJC core potentials, after Huo and Kim (Chem. Phys. Lett. 319, 576). Ionisation from those cores is left out.", "on_G₀W₀'s_levels": "The same sum, on ωB97X-D3(BJ)'s orbitals in that basis, with their binding energies from PySCF's G₀W₀ (density-fitted, by analytic continuation), and with no level moved. Each estimates a band of the photoelectron spectrum, without spin–orbit coupling, though beyond about 20 eV a real band often breaks up into satellites. Levels that DFT puts deeper than 40 eV only keep DFT's energies, and are marked so. A level's make-up is Löwdin's, in the free atoms' orbitals.", "dipole_and_polarisability": "ωB97M-V without its VV10 term, in PySCF, with all electrons in x2c-TZVPPall and diffuse functions. The polarisability is the electronic part alone, from the dipole in small static fields."}, "checks_against_measurements": ["On 1 measured peak cross section of a transition metal's compound, BEB on Hartree–Fock's levels is off by 0.30 Å² (2.0%), but that is too few to judge. BEB on G₀W₀'s levels is off by 9.7%.", "The rates, and the cross sections away from the peak, aren't checked.", "On 23 measured first photoelectron bands of transition metals' compounds (mostly closed shells), G₀W₀ is off by a mean of 0.25 eV (2.6%) and at most 0.7 eV, which passes the limit of 5% that was set beforehand. Their deeper levels aren't checked.", "On 16 measured polarisabilities (of hydrides, halides, three metallocenes and OsO4), ωB97M-V is off by a mean of 0.31 Å³ (3.6%), which passes the limit of 6% that was set beforehand, as do its trends. It had no case like this one, so this counts as unchecked."], "vertical_ionisation_energy_eV": {"ωB97M-V": 10.7, "PBE0-D3(BJ)": 10.27, "r²SCAN-D4": 9.92, "B2GP-PLYP-D3(BJ)": 10.7, "CCSD(T)": 10.82}, "Hartree–Fock_orbitals_[binding_eV,kinetic_eV,electrons]": [[11.7, 24.0, 2, "moved to the ionisation energy"], [11.9, 23.2, 2], [12.3, 22.6, 6], [12.5, 22.2, 4], [13.1, 27.1, 4], [13.6, 24.9, 2], [14.0, 24.0, 2], [15.0, 29.1, 2], [16.7, 27.1, 2], [17.1, 26.0, 2], [17.8, 23.5, 4], [23.5, 25.9, 2], [27.2, 34.0, 2], [28.5, 15.7, 6], [30.7, 21.4, 2], [45.6, 56.8, 6], [73.3, 32.6, 2], [307.4, 435.9, 4]], "BEB_cross_section_Å²": {"12 eV": 0.185, "15 eV": 2.57, "20 eV": 7.58, "30 eV": 14.4, "50 eV": 19.9, "70 eV": 20.9, "100 eV": 20.2, "200 eV": 15.8, "500 eV": 9.11, "1000 eV": 5.49}, "its_peak": {"eV": 72, "Å²": 20.9}, "BEB_rate_coefficient_for_Maxwellian_electrons_m³_per_s": {"kT = 2 eV": {"value": 3.3e-16, "with_the_methods'_highest_and_lowest_ionisation_energies": [3.3e-16, 3.9e-16]}, "kT = 3 eV": {"value": 3.4e-15, "with_the_methods'_highest_and_lowest_ionisation_energies": [3.4e-15, 3.7e-15]}, "kT = 5 eV": {"value": 2.6e-14, "with_the_methods'_highest_and_lowest_ionisation_energies": [2.5e-14, 2.7e-14]}, "kT = 10 eV": {"value": 1.4e-13, "with_the_methods'_highest_and_lowest_ionisation_energies": [1.4e-13, 1.5e-13]}}, "on_G₀W₀'s_levels": {"G₀W₀_levels_[binding_eV,kinetic_eV,electrons,make-up]": [[11.0, 25.3, 2, "71% S 3p"], [11.1, 23.6, 2, "100% Cl 3p"], [11.5, 23.2, 6, "91% Cl 3p"], [11.7, 23.1, 4, "90% Cl 3p"], [12.2, 28.6, 4, "86% Cl 3p"], [12.7, 25.1, 2, "79% Cl 3p"], [13.2, 25.4, 2, "43% S 3p, 22% C 2p"], [14.2, 29.9, 2, "56% C 2p, 23% H 1s"], [15.6, 27.6, 2, "60% C 2p, 35% H 1s"], [16.0, 26.2, 2, "54% C 2p, 24% H 1s"], [16.6, 23.6, 4, "55% C 2p, 27% H 1s"], [21.0, 27.1, 2, "28% S 3s, 25% H 1s"], [23.8, 15.9, 6, "90% Cl 3s"], [24.1, 34.9, 2, "52% C 2s, 34% H 1s"], [26.5, 21.2, 2, "39% S 3s, 30% C 2s"], [39.6, 56.2, 6, "98% Sc 3p"], [62.9, 32.2, 2, "98% Sc 3s", "DFT's"], [281.3, 435.5, 4, "99% C 1s", "DFT's"]], "BEB_cross_section_Å²": {"12 eV": 0.438, "15 eV": 3.71, "20 eV": 9.36, "30 eV": 17.0, "50 eV": 22.7, "70 eV": 23.6, "100 eV": 22.6, "200 eV": 17.5, "500 eV": 10.0, "1000 eV": 6.02}, "its_peak": {"eV": 69, "Å²": 23.6}, "BEB_rate_coefficient_for_Maxwellian_electrons_m³_per_s": {"kT = 2 eV": 4.9e-16, "kT = 3 eV": 4.6e-15, "kT = 5 eV": 3.2e-14, "kT = 10 eV": 1.7e-13}, "agreement": "Its first level, at 10.99 eV, is 3% above ωB97M-V's vertical ionisation energy without its spin–orbit shift. Its peak is 13% above that on Hartree–Fock's levels, and its rate at kT = 3 eV is 35% above theirs."}, "in_ωB97M-V": {"dipole_moment_D": 5.36, "mean_polarisability_Å³": 18.0}, "atoms_in_ωB97X-D3(BJ)_Å": "Sc 0.000 0.000 0.000; Cl -1.037 -0.216 -2.035; Cl 1.372 -1.631 0.847; Cl -0.974 1.430 1.520; C 0.924 3.046 -1.224; S 1.877 1.584 -0.789; C 2.599 2.068 0.786; H 0.237 3.311 -0.408; H 1.609 3.876 -1.445; H 0.347 2.793 -2.124; H 3.330 2.871 0.621; H 3.109 1.181 1.188; H 1.815 2.389 1.484", "run_times": ["ωB97X-D3(BJ) relaxations of a neutral species, with its vibrations, and its single points in four functionals and with spin–orbit coupling, and its ions at that structure, its Hartree–Fock orbitals and its dipole in small fields, in PySCF (13 atoms): 794 s on 8 vCPUs (AMD EPYC).", "ωB97X-D3(BJ) single points of a neutral and its cation, with the neutral's Hartree–Fock orbitals and G0W0 levels, in PySCF (13 atoms): 260 s on 8 vCPUs (AMD EPYC)."]}